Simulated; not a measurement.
{"film": "amorphous In–Ga–Zn oxide (In:Ga:Zn = 3:2:1)", "defect": "an oxygen vacancy", "method": "Plane-wave PAW DFT in VASP 6.6.1, with the potentials In_d, Ga_d_GW, Zn, O and H, at 450 eV, in a periodic amorphous cell of about 72 metal atoms, made self-consistent at the one k-point (¼, ¼, ¼). Each run begins with a rough one in PBEsol, which in a charged cell gives a BRMIX warning, as it starts from neutral atoms. Every run is a single point at a structure that r²SCAN relaxed in our DFT code, in a cell that a learned potential had quenched. A defect's structure is a minimum from a search about one site. It needn't be the lowest there, nor its charge the stable one. The cell has one defect for about 100 O, and a uniform background cancels any charge. Its O are matched to the perfect film's by the least movement, which also names any vacant site, and a distance from the defect is from the nearest of that site and its H. The O K edge is the absorption of X-rays by one O's 1s electron, in the dipole approximation, as the mean of three polarisations. The cell is made self-consistent, without spin, with a whole 1s electron or half of one taken from that O and from the cell, in the meta-GGA r²SCAN or LAK. With that density held, the empty levels are found at four special k-points. A line's energy is its level, plus the cost in total energy of the whole hole in the same functional, plus one constant for each method, which puts crystalline ZnO's highest peak at 537.6 eV, the median of seven published spectra, which span 1.1 eV. Lines are Gaussians, 1 eV wide at half height, and there are no vibrations or excitations of a second electron. Everything is for 528 to 548 eV. The edge is where the cross-section first reaches 0.25 Mb, the mean energy is weighted by it, and a peak is a maximum that stands out by 3% of the highest. An initial-state shift is the depth of r²SCAN's 1s level with no hole, less the mean in the perfect cell. For that, the levels of the half of the atoms that lie furthest from the defect are aligned with the perfect cell's. The O is the hydroxyl's, or at a vacancy the one within 4 Å whose level the vacancy changes most, up or down. It's compared with the O at the same site of the perfect film. A film's spectrum would be the mean over all its O. The initial-state shifts aren't corrected for the charged defect's periodic images or background. In, Ga and Zn count as bonded to O within 2.65, 2.35 and 2.5 Å, and to H within 2.45, 2.2 and 2.25, and H to O within 1.3.", "film's_making": "The film is modelled by 8 cubic, periodic and stoichiometric cells of 174 atoms, with no surface and no hydrogen of their own. A learned potential cooled each from a melt, at 10 K/ps from 1,900 to 700 K, at no pressure. r²SCAN relaxed the cells to zero pressure, though a cube keeps a shear stress of about 1 GPa, and aged them: it put a vacancy (neutral, and +2) or a proton at each O, or a hydride beside each metal atom, relaxed, undid that and relaxed again, and kept any form that was over 0.04 eV lower with no O–O or metal–metal bond. A wider search can still find lower ones. A sputtered or ALD film isn't made so, and its structure may differ.", "known_errors": "At three sites in r²SCAN with a whole hole, a 3×3×3 mesh in place of the four k-points changed the cross-section by 1% on average, and moved the edge and peaks by at most 0.1 eV, though a faint peak can come or go. No larger cell was tried, and no second code has repeated a spectrum.", "lab_check": "Six measured peaks of crystalline β-Ga₂O₃, In₂O₃ and Mg(OH)₂ were compared with our nearest ones. On the scale that we had fixed beforehand, from the highest peaks of ZnO and MgO, r²SCAN's with a whole hole were 1.0 eV off on average, or 30% of the peaks' spacing, which misses our bar of 15%. That matched different peaks of MgO, so after seeing the spectra we set the scale here on ZnO alone. On it the miss is 0.5 eV (15%) with a whole hole in either functional, which is no fresh test. Half a hole does as well on the oxides, but gives no separate first peak in the hydroxide. The heights weren't checked, and we found no measured spectrum of a film like these or of a defect.", "series": "O K edges: oxygen vacancies in amorphous In–Ga–Zn oxide (In:Ga:Zn = 3:2:1)", "cell": {"name": "cell 2, site 82", "atoms_with_no_defect": "In36 Ga24 Zn12 O102", "side_Å": 13.08, "film's_density_g/cm³": 6.15}, "charge": "+2", "metals_about_the_vacant_site_in_the_perfect_film": "In2Zn", "atoms_within_4_Å_of_the_defect_or_described_below,_by_their_numbers_in_this_cell,_xyz_in_Å": "the vacant site: 0.00 0.00 0.00; O 172: -0.28 -2.08 -0.11; In 3: -0.53 -1.18 -1.95; In 1: -1.07 -1.71 1.70; O 107: 2.29 1.33 -0.43; O 142: -0.95 0.15 2.55; Zn 67: -0.01 2.81 0.30; O 162: 1.26 -0.33 -2.52; Ga 57: 2.62 -0.25 -1.20; O 139: -1.76 2.25 0.53; O 87: -2.37 -0.20 -2.26; Ga 38: -2.17 1.45 2.13; O 166: 2.89 -1.86 -0.34; In 10: 1.36 -3.40 -0.17; O 72: 1.59 3.07 1.34; O 102: 3.13 -0.25 2.12; O 93: 0.41 3.52 -1.47", "O": "atom 142", "is": "the most changed O within 4 Å", "neighbours_(and_how_many_O_each_metal_has)": "Ga at 1.84 Å (4 O), Zn at 1.96 Å (4 O), In at 2.04 Å (4 O)", "from_the_defect_Å": 2.72, "in_the_perfect_film": "Ga at 1.81 Å (4 O), Zn at 1.92 Å (4 O), In at 2.07 Å (5 O)", "moved_from_there_Å": 0.26, "initial-state_shift_in_r²SCAN_eV": 0.05, "of_which_the_change_from_the_perfect_film_eV": 0.71, "absorption_in_the_perfect_film": {"cross-section_in_Mb_at_every_0.5_eV_from_528_eV": {"r²SCAN, whole hole": "0.00 0.00 0.00 0.00 0.01 0.03 0.08 0.14 0.22 0.32 0.42 0.56 0.74 0.84 0.87 0.83 0.77 0.77 0.88 1.04 1.09 0.95 0.79 0.66 0.54 0.45 0.41 0.38 0.36 0.34 0.37 0.38 0.38 0.38 0.38 0.39 0.41 0.43 0.43 0.40 0.38", "r²SCAN, half a hole": "0.00 0.00 0.00 0.01 0.03 0.06 0.11 0.16 0.23 0.30 0.40 0.53 0.63 0.74 0.79 0.75 0.71 0.75 0.92 1.14 1.26 1.23 1.15 0.99 0.77 0.64 0.57 0.51 0.46 0.46 0.47 0.46 0.45 0.44 0.46 0.49 0.51 0.50 0.46 0.45 0.43", "LAK, whole hole": "0.00 0.00 0.00 0.00 0.01 0.04 0.09 0.15 0.23 0.33 0.43 0.59 0.77 0.84 0.85 0.79 0.74 0.75 0.88 1.03 1.04 0.89 0.72 0.60 0.49 0.43 0.39 0.38 0.36 0.34 0.37 0.38 0.37 0.37 0.37 0.39 0.42 0.45 0.42 0.38 0.36"}, "peaks_in_eV_(and_Mb)": {"r²SCAN, whole hole": "534.9 (0.87), 537.8 (1.10), 546.7 (0.44)", "r²SCAN, half a hole": "534.9 (0.79), 538.1 (1.27), 546.1 (0.52)", "LAK, whole hole": "534.8 (0.85), 537.7 (1.06), 546.5 (0.45)"}, "edge_eV": {"r²SCAN, whole hole": 532.16, "r²SCAN, half a hole": 532.1, "LAK, whole hole": 532.12}, "mean_energy_eV": {"r²SCAN, whole hole": 538.9, "r²SCAN, half a hole": 539.26, "LAK, whole hole": 538.86}}, "absorption_with_the_defect": {"cross-section_in_Mb_at_every_0.5_eV_from_528_eV": {"r²SCAN, whole hole": "0.00 0.00 0.00 0.00 0.01 0.05 0.16 0.25 0.31 0.38 0.48 0.58 0.77 0.97 1.07 1.03 0.84 0.71 0.69 0.85 0.93 0.80 0.61 0.48 0.44 0.43 0.43 0.42 0.38 0.35 0.33 0.33 0.33 0.34 0.38 0.42 0.45 0.47 0.48 0.45 0.41", "r²SCAN, half a hole": "0.00 0.00 0.00 0.00 0.02 0.08 0.16 0.24 0.32 0.41 0.44 0.52 0.68 0.88 1.09 1.05 0.88 0.76 0.79 1.02 1.20 1.09 0.85 0.70 0.64 0.60 0.58 0.54 0.48 0.43 0.40 0.37 0.38 0.42 0.45 0.49 0.51 0.55 0.54 0.49 0.48", "LAK, whole hole": "0.00 0.00 0.00 0.00 0.02 0.09 0.18 0.25 0.30 0.39 0.51 0.64 0.83 0.97 1.04 0.97 0.78 0.66 0.68 0.84 0.87 0.73 0.55 0.46 0.42 0.40 0.41 0.41 0.36 0.33 0.32 0.33 0.32 0.34 0.39 0.43 0.46 0.46 0.47 0.43 0.40"}, "peaks_in_eV_(and_Mb)": {"r²SCAN, whole hole": "535.1 (1.08), 537.9 (0.93), 547.0 (0.48)", "r²SCAN, half a hole": "535.1 (1.11), 538.0 (1.20), 546.7 (0.55)", "LAK, whole hole": "535.0 (1.04), 537.8 (0.88), 546.8 (0.47)"}, "edge_eV": {"r²SCAN, whole hole": 531.49, "r²SCAN, half a hole": 531.55, "LAK, whole hole": 531.5}, "mean_energy_eV": {"r²SCAN, whole hole": 538.7, "r²SCAN, half a hole": 538.99, "LAK, whole hole": 538.64}}, "change_from_the_perfect_film_eV": {"edge": {"r²SCAN, whole hole": -0.67, "r²SCAN, half a hole": -0.55, "LAK, whole hole": -0.62}, "mean energy": {"r²SCAN, whole hole": -0.19, "r²SCAN, half a hole": -0.27, "LAK, whole hole": -0.22}}, "run_times": ["r²SCAN ground state, with core levels and field gradients, in VASP, 2 runs (173 to 174 atoms): 637 to 671 s each on 16 vCPUs (Intel Xeon).", "r²SCAN single point with a core hole, and its absorption at that density, in VASP, 2 runs (173 to 174 atoms): 1,847 to 2,656 s each on 16 vCPUs (Intel Xeon).", "r²SCAN single point with half a core hole, and its absorption at that density, in VASP, 2 runs (173 to 174 atoms): 2,112 to 2,331 s each on 16 vCPUs (AMD EPYC, Intel Xeon).", "LAK single point with a core hole, and its absorption at that density, in VASP, 2 runs (173 to 174 atoms): 2,696 to 3,263 s each on 16 vCPUs (AMD EPYC).", "LAK ground state, with core levels and field gradients, in VASP, 2 runs (173 to 174 atoms): 831 to 854 s each on 16 vCPUs (AMD EPYC)."]}